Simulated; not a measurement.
{"formula": "SmTiGe", "space_group": "I4/mmm", "property": "orbital make-up of the electronic states", "method": {"name": "r²SCAN, with Löwdin's projections of the states", "program": "our DFT code", "known_error": "In our tests on 61 crystals, our DFT code and VASP agreed within 0.05 eV on a centre and 1 point on a share nine times in ten, but another choice of orbitals often changes a share by 10 to 60% of itself, and typically moves a centre by 0.1 eV, or by 0.3 for an early metal's d and 0.7 for a metal's p."}, "notes": ["Our DFT code projects the states on free atoms' orbitals, made orthogonal by Löwdin's method, and our own script averages over energy, so counts and shares are approximate.", "A shell's centre is the mean energy of the middle 80% of its filled states, over all its element's atoms, and its marks are the means around their 10% and 90% points. Its count includes its share of the bonds, so a formally empty shell has one too.", "Energies are from the Fermi level, and states are counted down to −17 eV. A shell may have gaps between its marks, so its centre is a mean and needn't be a level. Weight in a distant band can pull a mark far out, and the centre too.", "Densities of states are of both spins, and are converged to about 5%, except beside narrow peaks and in dips. Those at the Fermi level are averaged over about 0.1 eV, so beside a steep edge they take in its tail.", "The rest of the states lies in shells that aren't named, such as most elements' outer s, or in no orbital, as between the atoms. Most metals' empty p shells aren't projected on, so their neighbours' counts and shares take in part of that weight.", "The d shell of Sm is wide enough to take in part of the neighbours' states, so its weight in the filled states and at the Fermi level can be too high.", "The remaining notes are on the crystal's structure and ground state.", "Sm is calculated as trivalent, with its 4f electrons held in the core, so their moment and levels are left out. Its PAW file is pslibrary's, regenerated with an added f projector that was set by agreement with VASP.", "r²SCAN can give a metal moments that are too large, or that the real one lacks, and can choose the wrong order."], "structure": {"cell": {"a": 4.106, "c": 15.7}, "sites": [["Sm", "4e", 0, 0, 0.1742], ["Ti", "4c", 0, 0.5, 0], ["Ge", "4e", 0, 0, 0.3808]], "relaxed_in": "r²SCAN", "starting_structure": "a measured one from the Crystallography Open Database"}, "values": {"filled_shells": {"Sm 5d": {"electrons_per_atom": 2.2, "centre_eV": -1.74, "lower_mark_eV": -5.9, "upper_mark_eV": -0.4}, "Ti 3d": {"electrons_per_atom": 2.8, "centre_eV": -1.41, "lower_mark_eV": -3.5, "upper_mark_eV": -0.4}, "Ge 4s": {"electrons_per_atom": 1.4, "centre_eV": -8.45, "lower_mark_eV": -9.1, "upper_mark_eV": -6.7}, "Ge 4p": {"electrons_per_atom": 3.2, "centre_eV": -2.23, "lower_mark_eV": -3.7, "upper_mark_eV": -1.0}}, "states_at_the_fermi_level_per_eV_per_atom": 0.41, "mean_states_per_eV_per_atom_in_ranges_from_the_fermi_level": {"−1.5 to 0 eV": 0.79, "−0.3 to 0 eV": 0.47, "0 to 0.3 eV": 0.37, "0 to 1.5 eV": 0.77}, "shares_at_the_fermi_level_percent": {"Ti 3d": 52, "Sm 5d": 34, "Ge 4p": 6, "the rest": 8}, "states_at_the_fermi_level_per_eV_per_atom_of_its_element": {"Sm 5d": 0.41, "Ti 3d": 0.63, "Ge 4s": 0.003, "Ge 4p": 0.079}}, "ground_state": {"method": "r²SCAN", "program": "our DFT code", "energy_above_hull_meV_per_atom": 0, "magnetic_order_without_4f_moments": "ferromagnetic"}, "notes_on_the_results": {"notes": ["Within 1.5 eV of the Fermi level the density of states, per eV and atom and averaged over about 0.1 eV, is highest (1.06) at +0.70 eV. Within 1.5 eV of the Fermi level it is lowest (0.36) at +0.20 eV."]}, "run_times": {"this_property": ["Our DFT code, r²SCAN single point with density of states (6 atoms, 9×9×9 k-mesh, 17×17×17 k-mesh for the density of states, spin-polarised): 53 s on 16 vCPUs (AMD EPYC)."]}}